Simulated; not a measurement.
{"formula": "CsCu2I3", "space_group": "Cmcm", "property": "the band gap as a Kohn–Sham gap plus an explicit derivative discontinuity", "method": {"name": "the GLLB-SC potential, starting from the crystal as relaxed in r²SCAN+rVV10", "program": "GPAW 26.7.0", "run_in": "GLLB-SC", "in_general": "Kuisma and colleagues' potential (2010) models exact exchange, and jumps when an electron is added. It runs self-consistently on the ground state's structure, in any antiferromagnetic order, without spin–orbit coupling. Against measured gaps (Tran and Blaha's list, 2017), at measured cells, ours err by 0.35 eV without bias for 29 common s–p semiconductors. They average 0.8 eV too high for 19 wide-gap insulators, and 0.9 too low for four copper(I) compounds. GPAW gives the levels and the discontinuity, and our own scripts find the band edges. Any check in JDFTx uses pseudopotentials from an atomic solver of our own, since it can't read GPAW's files."}, "values": {"band_gap_in_GLLB-SC_in_eV": 3.8, "excess_of_the_least_direct_gap_over_the_band_gap_in_GLLB-SC_in_eV": 0}, "structure": {"cell": {"a": 10.077, "b": 13.066, "c": 6.178}, "sites": [["Cs", "4c", 0, 0.1625, 0.25], ["Cu", "8e", 0.3709, 0, 0], ["I", "4c", 0, 0.63, 0.25], ["I", "8g", 0.2219, 0.8846, 0.25]], "relaxed_in": "r²SCAN+rVV10", "starting_structure": "a measured one from the Crystallography Open Database"}, "notes_on_the_results": {"notes": ["Band gap in GLLB-SC, by GPAW, on the structure that r²SCAN+rVV10 gave: 3.80 eV, direct, at Γ.", "The Kohn–Sham levels lie 2.69 eV apart, and the derivative discontinuity raises the empty ones by 1.11 eV.", "Band gap in r²SCAN+rVV10 itself, by our DFT code in the ground state: 2.35 eV, direct, at Γ."]}, "run_times": {"this_calculation": ["GPAW, GLLB-SC ground state and band-edge search (12 atoms, 24 k-points): 3.6 min on 16 vCPUs (Intel Xeon)."]}}